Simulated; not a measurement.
{"formula": "AgCuF3", "space_group": "C2/c", "property": "infrared spectrum", "method": {"name": "r²SCAN, from the harmonic vibrations at Γ and the Born charges, with those charges from Berry phases, and with the electronic permittivity in HSE06", "program": "dft", "known_error": "In our tests of r²SCAN on 200 measured infrared and Raman lines of 41 crystals, half of the frequencies were within 1.6% and nine in ten within 7%, soft ones worst, but no intensity was compared with a measurement; none of those tests was on a magnet."}, "notes": ["In our tests HSE06's electronic permittivity was 5% below the measured one in MnO, and 7 to 25% below PBEsol+U's in four oxides.", "By symmetry, the optical modes are 5Ag + 7Bg, seen in Raman spectra alone; and 7Au + 8Bu, seen in infrared spectra alone.", "Only a few kinds of bond are examined in naming a mode's motion, so it may also stretch others.", "The lines are at their harmonic, transverse frequencies. Stability away from Γ wasn't calculated. Intensities are areas, averaged over directions and for a mole of the formula as it's written. A relative one has the largest as 100, and is null where symmetry forbids the line. Brackets give the direction of the field that is absorbed. Only the main shares of the kinetic energy are given.", "The remaining notes are on the crystal's structure and ground state.", "r²SCAN can choose the wrong magnetic order, or give one to a crystal that really has none."], "caution": "Some of these results are doubtful; see the notes after them.", "values": {"infrared_active_lines": 15, "strongest_line_cm-1": 474, "its_intensity_km_per_mol": 214, "total_intensity_km_per_mol": 974, "highest_polar_longitudinal_frequency_cm-1": 562, "lines": [{"frequency_cm-1": 15, "symmetry": "Bg", "relative_intensity": null, "raman_active": true, "kinetic_energy": "F 83%, Ag 17%"}, {"frequency_cm-1": 59, "symmetry": "Ag", "relative_intensity": null, "raman_active": true, "kinetic_energy": "F 95%"}, {"frequency_cm-1": 69, "symmetry": "Ag", "relative_intensity": null, "raman_active": true, "kinetic_energy": "Ag 94%"}, {"frequency_cm-1": 71, "symmetry": "Bg", "relative_intensity": null, "raman_active": true, "kinetic_energy": "Ag 88%"}, {"frequency_cm-1": 87, "symmetry": "Au (∥ b)", "relative_intensity": 11, "raman_active": false, "kinetic_energy": "Ag 50%, Cu 28%, F 21%"}, {"frequency_cm-1": 88, "symmetry": "Bu (⊥ b)", "relative_intensity": 13, "raman_active": false, "kinetic_energy": "Ag 52%, Cu 27%, F 21%"}, {"frequency_cm-1": 104, "symmetry": "Bg", "relative_intensity": null, "raman_active": true, "kinetic_energy": "Ag 89%"}, {"frequency_cm-1": 122, "symmetry": "Bu (⊥ b)", "relative_intensity": 6, "raman_active": false, "kinetic_energy": "Ag 47%, Cu 33%, F 20%"}, {"frequency_cm-1": 132, "symmetry": "Au (∥ b)", "relative_intensity": 0, "raman_active": false, "kinetic_energy": "F 89%"}, {"frequency_cm-1": 152, "symmetry": "Bu (⊥ b)", "relative_intensity": 6, "raman_active": false, "kinetic_energy": "Cu 64%, F 36%", "motion": "stretches Cu–F"}, {"frequency_cm-1": 161, "symmetry": "Ag", "relative_intensity": null, "raman_active": true, "kinetic_energy": "F 100%"}, {"frequency_cm-1": 179, "symmetry": "Au (∥ b)", "relative_intensity": 32, "raman_active": false, "kinetic_energy": "Cu 74%, F 26%", "motion": "stretches Cu–F"}, {"frequency_cm-1": 192, "symmetry": "Bu (⊥ b)", "relative_intensity": 27, "raman_active": false, "kinetic_energy": "F 70%, Cu 29%"}, {"frequency_cm-1": 213, "symmetry": "Bg", "relative_intensity": null, "raman_active": true, "kinetic_energy": "F 97%"}, {"frequency_cm-1": 214, "symmetry": "Au (∥ b)", "relative_intensity": 19, "raman_active": false, "kinetic_energy": "F 59%, Cu 39%"}, {"frequency_cm-1": 220, "symmetry": "Bu (⊥ b)", "relative_intensity": 26, "raman_active": false, "kinetic_energy": "F 70%, Cu 29%"}, {"frequency_cm-1": 249, "symmetry": "Ag", "relative_intensity": null, "raman_active": true, "kinetic_energy": "F 99%"}, {"frequency_cm-1": 253, "symmetry": "Au (∥ b)", "relative_intensity": 2, "raman_active": false, "kinetic_energy": "F 93%"}, {"frequency_cm-1": 268, "symmetry": "Bg", "relative_intensity": null, "raman_active": true, "kinetic_energy": "F 98%"}, {"frequency_cm-1": 269, "symmetry": "Bu (⊥ b)", "relative_intensity": 75, "raman_active": false, "kinetic_energy": "F 83%"}, {"frequency_cm-1": 286, "symmetry": "Bg", "relative_intensity": null, "raman_active": true, "kinetic_energy": "F 99%", "motion": "stretches Cu–F"}, {"frequency_cm-1": 294, "symmetry": "Au (∥ b)", "relative_intensity": 6, "raman_active": false, "kinetic_energy": "Cu 82%, F 18%"}, {"frequency_cm-1": 364, "symmetry": "Ag", "relative_intensity": null, "raman_active": true, "kinetic_energy": "F 100%", "motion": "stretches Cu–F"}, {"frequency_cm-1": 474, "symmetry": "Bu (⊥ b)", "relative_intensity": 100, "raman_active": false, "kinetic_energy": "F 68%, Cu 32%", "motion": "stretches Cu–F"}, {"frequency_cm-1": 479, "symmetry": "Au (∥ b)", "relative_intensity": 40, "raman_active": false, "kinetic_energy": "F 69%, Cu 31%", "motion": "stretches Cu–F"}, {"frequency_cm-1": 488, "symmetry": "Bg", "relative_intensity": null, "raman_active": true, "kinetic_energy": "F 100%", "motion": "stretches Cu–F"}, {"frequency_cm-1": 494, "symmetry": "Bu (⊥ b)", "relative_intensity": 91, "raman_active": false, "kinetic_energy": "F 82%, Cu 18%", "motion": "stretches Cu–F"}]}, "structure": {"cell": {"a": 9.457, "b": 5.813, "c": 5.581, "beta": 125.6}, "sites": [["Ag", "4e", 0, 0.2423, 0.25], ["Cu", "4c", 0.25, 0.25, 0], ["F", "4e", 0, 0.8016, 0.25], ["F", "8f", 0.2303, 0.4208, 0.694]], "relaxed_in": "r²SCAN", "starting_structure": "a calculated one from the Materials Project"}, "ground_state": {"method": "r²SCAN", "program": "dft", "energy_above_hull_meV_per_atom": 0, "magnetic_order": "antiferromagnetic", "kind_of_order_is_decided_in_this_method": false}, "notes_on_the_results": {"notes": ["The second strongest line, at 494 cm⁻¹, is 91% as strong as the strongest, so a small error could make them change places.", "The Born charges, as means over directions and each element's atoms, are 1.40 for Ag, 2.14 for Cu and −1.18 for F. A line's dipole needn't follow from the mean Born charges, since their principal values run from 1.60 to 2.55 for Cu and from −1.76 to −0.85 for F.", "The lowest vibration at Γ, at 15 cm⁻¹, is too near zero to tell whether the crystal would distort.", "The remaining notes are on the crystal's structure and ground state.", "The crystal's relaxation began in space group R-3c with 10 atoms in the primitive cell, and didn't keep that symmetry.", "The magnetic order is undecided, since the states that were compared may fill their orbitals differently.", "Against the structure on which the magnetic orders were first compared, the lowest one's relaxation strains the crystal by up to 4.0% and shifts atoms by up to 0.28 Å.", "Without a U, the gap in r²SCAN of a compound with moments on an open d shell can be several times too narrow."]}, "run_times": {"this_property": ["r²SCAN finite-difference Γ-point phonons with their ground state (20 atoms, 96 k-points, spin-polarised): 14 min on 16 vCPUs (Intel Xeon).", "r²SCAN single point with Berry-phase polarisation, 16 runs (20 atoms, 245 k-points, spin-polarised): 17 s to 2.4 min each on 16 vCPUs, summing to 24 min.", "HSE06 single point (20 atoms, 36 k-points, spin-polarised): 55 s on 16 vCPUs (AMD EPYC).", "HSE06 DFPT permittivity and Born charges with their ground state (20 atoms, 36 k-points, further k-points of its own for the field's response, spin-polarised): 16 min on 32 vCPUs (Intel Xeon).", "Together these used 19 vCPU-hours."]}}